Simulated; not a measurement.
{"formula": "Ba6AgAu2", "space_group": "Pnnm", "property": "plasma frequency and Fermi velocity", "method": {"name": "r²SCAN", "program": "The DFT code and BoltzTraP2 26.3.1", "known_error": "In our tests on 28 metals, its plasma frequencies missed the measured ones by 13% in the median and were mostly too high, most of all in the magnets Fe and FeSn, at 1.7 and 2.6 times the measured."}, "notes": ["BoltzTraP2 interpolated the bands from 308 irreducible k-points. The sums over the Fermi surface are at 300 K, without spin–orbit coupling. The plasma frequency is Drude's, unscreened. All electrons are taken to have one mean free path λ, which isn't calculated. Correlations that make electrons heavier are left out."], "values": {"plasma_frequency_eV": 1.68, "rms_fermi_velocity_1e5_m_per_s": 2.92, "resistivity_times_mean_free_path_1e-16_ohm_m2": 54.1, "lowest_plasma_frequency_eV": 1.48, "highest_plasma_frequency_eV": 1.85, "resistivity_times_mean_free_path_along_best_axis_1e-16_ohm_m2": 46.5, "resistivity_times_mean_free_path_along_worst_axis_1e-16_ohm_m2": 68.7}, "structure": {"cell": {"a": 7.699, "b": 8.257, "c": 14.154}, "sites": [["Ba", "4g", 0.2287, 0.3423, 0], ["Ba", "8h", 0.2474, 0.826, 0.1676], ["Ag", "2a", 0, 0, 0], ["Au", "4f", 0, 0.5, 0.1737]], "relaxed_in": "r²SCAN", "starting_structure": "a calculated one from the Alexandria database"}, "ground_state": {"method": "r²SCAN", "program": "dft", "energy_above_hull_meV_per_atom": 19, "magnetic_order": "none"}, "notes_on_the_results": {"notes": ["The plasma frequency is 1.85 eV along b, 1.68 along a and 1.48 along c, with a root mean square of 1.68. On their own k-mesh, these sums have 0.63 states per eV and atom at the Fermi level.", "The resistivity times λ is 46.5 × 10⁻¹⁶ Ω m² along b, 51.6 along a and 68.7 along c, with a harmonic mean of 54.1."]}, "run_times": {"this_property": ["r²SCAN single point with band energies, 7 runs (18 atoms, 75 k-points): from 13 s (bands at 24 k-points) to 4.0 min (bands at 320 k-points) on 16 vCPUs, summing to 9.5 min.", "BoltzTraP2, band interpolation and Boltzmann transport, 4 runs (18 atoms): from 2 s (12 bands, 120 irreducible k-points) to 4 s (12 bands, 308 irreducible k-points) on 4 vCPUs (AMD EPYC), summing to 12 s.", "Together these used 2.6 vCPU-hours."]}}